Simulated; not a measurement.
{"formula": "KNaFeO3", "space_group": "C2/c", "property": "Bader charges", "method": {"name": "r²SCAN+U (U = 2.5 eV on Fe), with Bader's analysis of the density", "program": "our DFT code", "known_error": "In our tests on over 100 crystals, our DFT code's and VASP's mean charges of an element differed by 0.01 e in the median, and by about 0.3 e at most, in perchlorates, where our DFT code's match a calculation with all the electrons."}, "notes": ["A Bader charge is not an oxidation state: in a salt it's usually smaller, and in an alloy it also counts how the atoms share the space.", "Our own script averages the atoms' charges, and gives any maximum of the density on a bond between two like atoms of a non-metal or metalloid to those atoms.", "The remaining notes are on the crystal's structure and ground state.", "In our tests on oxides, the gap in r²SCAN with a U missed measured ones by 0.5 eV on average, and was about as often too wide as too narrow.", "r²SCAN+U can choose the wrong magnetic order, or give one to a crystal that really has none."], "values": {"mean_charges_e": {"K": 0.83, "Na": 0.87, "Fe": 1.85, "O": -1.18}, "mean_basin_volumes_Å3": {"K": 18.2, "Na": 8.2, "Fe": 8.2, "O": 15.5}}, "structure": {"cell": {"a": 5.597, "b": 11.121, "c": 5.267, "beta": 98.49}, "sites": [["K", "4e", 0, 0.2438, 0.25], ["Na", "4e", 0, 0.919, 0.25], ["Fe", "4e", 0, 0.5558, 0.25], ["O", "4e", 0, 0.7142, 0.25], ["O", "8f", 0.2101, 0.4605, 0.51]], "relaxed_in": "r²SCAN+U (U = 2.5 eV on Fe)", "starting_structure": "a calculated one from the Alexandria database"}, "ground_state": {"method": "r²SCAN+U", "program": "our DFT code", "energy_above_hull_meV_per_atom": 0, "magnetic_order": "antiferromagnetic"}, "run_times": {"this_property": ["Our DFT code, r²SCAN+U single point with Bader charges (12 atoms, 256 k-points, spin-polarised): 46 s on 16 vCPUs (Intel Xeon)."]}}